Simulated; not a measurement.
{"title": "Diffusion of Au through NbAl₃, by Al vacancies", "series": ["Au in intermetallic compounds, on a host atom's site", "Guests in NbAl₃, on the Al site"], "method": "Plane-wave PAW DFT in our DFT code, in a neutral periodic cell of the ideal crystal, of fixed size, at 0 K, with no zero-point energy or spin–orbit coupling. The learned potential PET-OMat-S 1.0 proposed starting structures, and gives none of the values. r²SCAN relaxed them with quicker settings: a 2×2×2 k-mesh, a smearing of 0.2 eV, coarser grids, larger cores for a host's late metals, and plane waves that fade out around 390 eV. r²SCAN's energies are single points at those structures, on a 6×6×5 mesh (interpolated from a coarser one) with that cutoff at 450 eV and a search for lower electronic and magnetic states, and are extrapolated from a smearing of 0.1 eV to none. PBEsol, RPBE and optB86b-vdW gave single points on the coarse mesh, with spin only where r²SCAN has moments and with those structures stretched to each one's own lattice, and take r²SCAN's correction for the mesh.", "search": "The potential found 22 forms and tried 79 paths between them. r²SCAN then made 17 relaxations, screened the saddles that could matter by single points, and made 8 climbing-image elastic bands, from bent starts. No saddle's vibrations were calculated. The search allows one vacancy, within 5.2 Å of the guest, and at most one host atom on a wrong site, so it leaves out clusters of vacancies. This is diffusion through the perfect lattice, while in a real film grain boundaries are often much faster.", "definitions": "The migration barrier is the highest saddle of the lowest path found on which the guest can travel without end, over the defect's lowest form. The pair has to travel as a whole, so the vacancy must also get round the guest, or leave it and come back. A binding energy is positive where the two attract. The activation energies are the highest saddle over the lone guest on its site, with and without the cost of making the vacancy, and hold at low temperature while few guests are paired. But where a vacancy costs less than the binding energy, most guests on these sites are paired in equilibrium, so the one with equilibrium vacancies counts from the pair, and equals the migration barrier. Clusters aren't allowed for. A guest that prefers another sort of site has to pay that difference too. A removed host atom goes to a reservoir at either of two limits. Each is where the host meets that pure element (body-centred cubic Nb; face-centred cubic Al) or, if that comes first, where the other element's vacancies cost nothing. Each method has its own limits, which are named as in r²SCAN. These are outer bounds, which ignore antisites, the host's other compounds and any that the guest would form. A relaxation volume is by how much the defect would swell the crystal at a fixed shape (which the bulk modulus also assumes), and directions are on the conventional cell's three axes.", "known_errors": "Against measurements, the main method's activation energies with equilibrium vacancies, taken at a pure element's chemical potential or midway between the two and not at these records' narrower limits, were 51% off on average (2.25 eV, and at worst 101% too high, for Mo in MoSi₂) for 10 cases in TiC, ZrC, NbC, NiAl, MoSi₂, TiSi₂, CoSi₂ and TiN, and 9 were too high. That misses our mark for the values. The other functionals erred alike. The cell's size and the search's limits explain a part. The rest, which wasn't tested, is probably that real samples are off stoichiometry, and diffuse by clusters of defects or along boundaries. So diffusion in a real film may be many decades faster. The barrier wasn't checked apart from the other terms. In tests, a final mesh 1.6 times as dense moved 9 barriers by 0.01 eV on average (0.4% of their size, and 0.03 eV at most), and 21 vacancies' formation energies by 0.03 eV on average (1.4% of their size, and 0.13 eV at most). Cells of twice the size moved 14 barriers by 0.09 eV on average (3.0% of their size, and 0.39 eV at most), and 12 vacancies' formation energies by 0.07 eV on average (2.3% of their size, and 0.29 eV at most). VASP in our DFT code's place moved 7 barriers by 0.01 eV on average (0.3% of their size, and 0.02 eV at most), and 4 vacancies' formation energies by 0.01 eV on average (0.3% of their size, and 0.02 eV at most). The search can miss a lower path or form. Of 53 routes that a test searched again, twice as hard and with other potentials, 4 ended with a saddle or a resting form over 0.1 eV lower, and 2 with one that much higher, by up to 23% of the barrier. Binding energies are less sure in proportion. The denser mesh moved 7 of them by 0.03 eV on average (9% of their size, and 0.06 eV at most), and the larger cells moved 10 by 0.04 eV (10%, and 0.14 eV at most).", "host": {"name": "NbAl₃", "structure": "TiAl₃ type", "space_group": "I4/mmm (139)", "r²SCAN lattice constants, Å": [3.835, 3.835, 8.579], "r²SCAN bulk modulus, GPa": 136, "supercell": "108 sites, at least 11.5 Å from their images", "formation energy, eV per atom": {"r²SCAN": -0.48, "PBEsol": -0.42, "RPBE": -0.42, "optB86b-vdW": -0.42}, "r²SCAN mean Bader charges, e": {"Nb": -0.58, "Al": 0.19}, "r²SCAN chemical potentials, in eV from the pure elements'": {"Nb-rich": {"Nb": 0.0, "Al": -0.64}, "Al-rich": {"Nb": -1.93, "Al": 0.0}}}, "values": {"migration barrier, eV": {"r²SCAN": 1.65, "PBEsol": 1.66, "RPBE": 1.47, "optB86b-vdW": 1.53}, "vacancy's formation energy, eV": {"against pure Al": {"r²SCAN": 2.42, "PBEsol": 2.29, "RPBE": 2.06, "optB86b-vdW": 2.18}, "Nb-rich": {"r²SCAN": 1.78, "PBEsol": 1.73, "RPBE": 1.5, "optB86b-vdW": 1.62}, "Al-rich": {"r²SCAN": 2.42, "PBEsol": 2.29, "RPBE": 2.06, "optB86b-vdW": 2.18}}, "activation energy with equilibrium vacancies, eV": {"Nb-rich": {"r²SCAN": 3.59, "PBEsol": 3.54, "RPBE": 3.12, "optB86b-vdW": 3.3}, "Al-rich": {"r²SCAN": 4.23, "PBEsol": 4.11, "RPBE": 3.68, "optB86b-vdW": 3.86}}, "binding energy of the lowest pair, eV": {"r²SCAN": -0.15, "PBEsol": -0.15, "RPBE": -0.15, "optB86b-vdW": -0.15}, "activation energy at a fixed concentration of vacancies, eV": {"r²SCAN": 1.8, "PBEsol": 1.81, "RPBE": 1.62, "optB86b-vdW": 1.69}, "the path's highest hop that moves the guest": {"in which": "the guest moves 2.56 Å", "its top over the lowest pair, eV": {"r²SCAN": 1.65, "PBEsol": 1.66, "RPBE": 1.47, "optB86b-vdW": 1.53}}, "directions": "That barrier is for travel within the (0 0 1) plane or any equivalent. A vacancy that goes further than 5.2 Å from the guest wasn't tried, and might open more directions at that barrier.", "migration barrier in all three dimensions (an upper bound), eV": {"r²SCAN": 1.89, "PBEsol": 1.82, "RPBE": 1.67, "optB86b-vdW": 1.69}, "agreement": "r²SCAN, PBEsol, RPBE and optB86b-vdW put the migration barrier from 1.47 to 1.66 eV, a spread of 12% of r²SCAN's value."}, "rates": {"about": "Each is log₁₀ of a rate in s⁻¹, as ν exp(−E/kT) with that functional's energy. ν is 2.4 THz, the frequency in a sine-shaped well of the limiting hop's r²SCAN height, length and mass. That leaves out the entropy and the number of equivalent hops, which can add two or more decades, and an error of 0.1 eV is 0.75 decades at 400 °C.", "one pair's passages over the highest saddle": {"100 °C": {"r²SCAN": -9.9, "PBEsol": -10.1, "RPBE": -7.5, "optB86b-vdW": -8.3}, "400 °C": {"r²SCAN": 0.0, "PBEsol": -0.1, "RPBE": 1.4, "optB86b-vdW": 0.9}, "800 °C": {"r²SCAN": 4.6, "PBEsol": 4.6, "RPBE": 5.5, "optB86b-vdW": 5.2}}}, "the lowest form, in r²SCAN": {"form": "The guest is on a site of Al, 0.01 Å from its centre. Empty site: Al (4.8 Å from the guest).", "guest's nearest atoms' distances, Å": {"Al": [2.68, 2.68, 2.69, 2.7, 2.78, 2.8, 2.82, 2.82], "Nb": [2.94, 2.94, 2.95, 2.95]}, "guest's Bader charge, e": -2.38, "guest's Bader volume, Å³": 25.8, "guest's moment, μB": 0.0, "relaxation volume, Å³": 0.7, "atoms around the guest (x y z from it, Å)": "Al -1.90 1.89 0.01; Al 1.90 1.89 0.01; Al 1.90 -1.91 0.01; Al -1.90 -1.92 0.06; Al 0.00 -1.89 -2.04; Al 0.00 1.88 -2.08; Al -1.88 -0.04 2.10; Al 1.88 -0.01 2.10; Nb -1.97 0.00 -2.18; Nb 0.03 -1.95 2.20; Nb 1.98 -0.01 -2.19; Nb -0.01 1.96 2.20"}, "the highest saddle, in r²SCAN": {"on a hop in which": "the guest moves 2.56 Å", "guest's nearest atoms' distances, Å": {"Al": [2.42, 2.42, 2.76], "Nb": [2.73, 2.74, 3.05]}, "guest's moment, μB": 0.0, "relaxation volume, Å³": 5.2, "atoms around the guest (x y z from it, Å)": "Al -0.88 2.12 -0.78; Al -0.87 -2.12 -0.78; Nb 1.12 2.03 1.44; Nb 1.12 -2.04 1.44; Al -2.67 0.00 -0.72; Nb -0.86 0.00 -2.93; Al 2.89 0.00 1.33; Al 2.92 1.84 -0.76"}, "path": {"about": "Energies here are r²SCAN's with the quicker settings, over form A, which is the lowest with the final ones. These hops can be repeated without end, and each round advances the guest by 1.92 Å along [1 0 0] on average.", "forms": {"A": {"energy, eV": 0.0, "form": "The guest is on a site of Al, 0.01 Å from its centre. Empty site: Al (4.8 Å from the guest)."}, "B": {"energy, eV": 0.47, "form": "The guest is on a site of Al, 0.04 Å from its centre. Empty site: Al (3.8 Å from the guest)."}, "C": {"energy, eV": 0.46, "form": "The guest is on a site of Al, 0.03 Å from its centre. Empty site: Al (2.7 Å from the guest)."}, "D": {"energy, eV": 0.02, "form": "The guest is on a site of Al, 0.04 Å from its centre. Empty site: Al (2.9 Å from the guest)."}, "E": {"energy, eV": 0.98, "form": "The guest is on a site of Al, 0.34 Å from its centre. Empty site: Al (2.6 Å from the guest)."}}, "hops": [{"from": "A", "to": "B", "in which": "an atom of Al moves 2.73 Å", "top, eV": 1.33}, {"from": "B", "to": "C", "in which": "an atom of Al moves 2.49 Å", "top, eV": 1.1}, {"from": "C", "to": "D", "in which": "an atom of Al moves 2.56 Å", "top, eV": 1.14}, {"from": "D", "to": "E", "in which": "the guest moves 2.56 Å", "top, eV": 1.62}, {"from": "E", "to": "E", "in which": "an atom of Al moves 2.51 Å", "top, eV": 1.53}, {"from": "E", "to": "D", "in which": "the guest moves 2.56 Å", "top, eV": 1.62}, {"from": "D", "to": "C", "in which": "an atom of Al moves 2.56 Å", "top, eV": 1.14}, {"from": "C", "to": "B", "in which": "an atom of Al moves 2.49 Å", "top, eV": 1.1}, {"from": "B", "to": "A", "in which": "an atom of Al moves 2.73 Å", "top, eV": 1.33}]}, "run_times": ["r²SCAN relaxation of the perfect supercell, in our DFT code (108 atoms): 38 s on 16 vCPUs (AMD EPYC).", "r²SCAN single points at the full cutoff, on the fine mesh with a search for lower electronic states, and on the coarse mesh, in our DFT code, 9 runs (107 to 108 atoms): 27 to 41 s each on one H100.", "single points in PBEsol, RPBE, optB86b-vdW, in our DFT code, 4 runs (107 to 108 atoms): 12 to 24 s each on one H100.", "relaxations of a reference crystal or molecule in each functional, in our DFT code, 8 runs (1 to 4 atoms): 4 to 59 s each on 8 vCPUs (AMD EPYC, AMD EPYC 9755, Intel Xeon).", "a search for forms and paths with the learned potential PET-OMat-S 1.0, which only proposes structures (107 atoms): 498 s on 8 vCPUs (AMD EPYC).", "a stretch of the search for the lowest path, which is many r²SCAN relaxations and elastic bands, in our DFT code (107 atoms): 110 s on one H100.", "a search for single sites' forms with the learned potential PET-OMat-S 1.0, which only proposes structures, 2 runs (107 to 108 atoms): 50 to 276 s each on 4 vCPUs (AMD EPYC, Intel Xeon).", "r²SCAN relaxations of one site, in our DFT code, 2 runs (107 to 108 atoms): 94 to 128 s each on 8 vCPUs (AMD EPYC, Intel Xeon 6975P-C)."]}